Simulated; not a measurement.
{"formula": "Y2ZnTe4", "space_group": "Pnma", "property": "refractive index and optical absorption", "method": {"name": "r²SCAN+rVV10 by independent particles, moved to HSE06's gap, without excitons, local fields, phonons or spin–orbit coupling", "program": "dft", "known_error": "In our tests on 54 crystals with direct gaps over 1.2 eV, it missed the refractive index measured below the gap by 3% on average, while Abbe numbers were about a quarter too high, and absorption near the edge was often only half the measured."}, "notes": ["If p, d or f levels of Te form a band edge, spin–orbit coupling mixes them, which can brighten a weak or forbidden transition, though not one that parity forbids.", "The onsets share the error of HSE06's gap. In our tests on 150 semiconductors to which it gave 1 to 4 eV, HSE06 missed the measured gap by 0.3 eV on average, and was up to about 1 eV too narrow in ionic ones.", "The remaining notes are on the crystal's structure and ground state.", "The gap in r²SCAN+rVV10 is typically 20 to 30% too narrow, by our tests.", "With spin–orbit coupling a gap in r²SCAN+rVV10 is usually too narrow, so it needn't be nearer the real one than the gap without."], "caution": "Some of these results are doubtful; see the notes after them.", "values": {"refractive_index_at_long_wavelengths": 2.79, "electronic_permittivity": 7.79, "refractive_index_at_589_nm": 3.26, "refractive_index_at_589_nm_by_polarisation": {"along a": 3.24, "along b": 3.29, "along c": 3.25}, "birefringence_at_long_wavelengths": 0.007, "birefringence_at_589_nm": 0.05, "abbe_number": null, "onset_of_direct_absorption_at_1_per_μm_eV": 2.28, "onset_above_band_gap_eV": 0.61, "onset_of_direct_absorption_at_10_per_μm_eV": 2.64, "direct_absorption_at_589_nm_per_μm": 0.39, "efficiency_of_an_ideal_solar_cell_0.5_μm_thick_by_direct_absorption_percent": 14.3}, "structure": {"cell": {"a": 15.11, "b": 8.724, "c": 7.086}, "sites": [["Y", "4a", 0, 0, 0], ["Y", "4c", 0.2437, 0.25, 0.5037], ["Zn", "4c", 0.4124, 0.25, 0.8951], ["Te", "4c", 0.0762, 0.25, 0.7449], ["Te", "4c", 0.4116, 0.25, 0.2636], ["Te", "8d", 0.1674, 0.5051, 0.2475]], "relaxed_in": "r²SCAN+rVV10", "starting_structure": "a guess, made by putting other elements into another crystal's structure, and relaxing or resizing it with learned potentials"}, "ground_state": {"method": "r²SCAN+rVV10", "program": "dft", "energy_above_hull_meV_per_atom": 40, "magnetic_order": "none"}, "notes_on_the_results": {"notes": ["Every transition is moved up by 0.39 eV, which makes the least direct gap 1.67 eV, as in HSE06. That is also its band gap.", "The transition across r²SCAN+rVV10's least direct gap, at Γ, is weak: its Kane energy 2|p|²/m is 0.02 eV, as a mean over polarisations (0.00 along a, 0.00 along b and 0.06 along c). That is summed over the 2 transitions within about 0.03 eV of the lowest. The first transition at that point whose mean Kane energy is 1 eV or more lies 0.95 eV higher.", "Direct absorption that is under 1 per μm, but can still matter in a thick piece, begins at the least direct gap of 1.67 eV.", "The polarisations' onsets lie close together: their spread, from where one reaches 1 per μm to where all do, is 0.07 eV.", "Up to 9 eV, the mean ε₂, smoothed by 0.1 eV, has peaks of 12 at 3.5 eV and 9.6 at 5.6 eV.", "Light of 589 nm lies above the direct gap, so the index there is the real part of a complex one, which we haven't tested and which can change fast with the wavelength. The mean index rises by 0.5868 from 656 to 486 nm, for an Abbe number of 3.9, which doesn't count, since the crystal absorbs at or near those wavelengths.", "Sunlight (AM1.5G) offers 23.5 mA/cm² above the band gap of 1.67 eV, of which a film 500 nm thick on a mirror, with no reflection at its front, absorbs 11.5. With only the radiative loss of a perfect absorber with that gap, a film's efficiency would be 14.3%.", "Spin–orbit coupling, which is left out, narrows the least direct gap by 0.32 eV, and may move the onsets by as much. The absorption at 589 nm could then be much stronger. A solar cell's efficiency could be far from this one.", "The remaining notes are on the crystal's structure and ground state.", "The ground state's band edges weren't searched for again with spin–orbit coupling, so its gap with that may be too wide."]}, "run_times": {"this_property": ["HSE06 single point with band energies (28 atoms, 8 k-points, bands at 3 k-points): 45 s on 32 vCPUs (Intel Xeon).", "r²SCAN+rVV10 single point with independent-particle optics (28 atoms, 16 k-points, 396 bands, k·p interpolation between the k-points): 8.8 min on 4 vCPUs (Intel Xeon).", "r²SCAN+rVV10 single point with independent-particle optics (28 atoms, 16 k-points, 1 k-point for the optics, 86 empty bands): 47 s on 16 vCPUs (Intel Xeon).", "Together these used 72 vCPU-minutes."]}}